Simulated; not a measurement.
{"formula": "WSe2", "space_group": "P6_3/mmc", "property": "point defect", "of": {"defect": "Se vacancy"}, "method": {"name": "HSE06 supercell at one k-point, with the atoms relaxed from where r²SCAN+rVV10 left them after a search in PBEsol, and corrected for its size, with r²SCAN+rVV10's changes of energy in a larger supercell of 114 atoms", "program": "VASP 6.6.1, with our DFT code for the band gap and the permittivities, and pydefect 0.10.1 for the correction", "known_error": "Seven anion vacancies' levels were 0.5 eV from measured ones on average; those tests had no larger supercell and no relaxation in the hybrid."}, "notes": ["Charges from +2 to −2 were calculated, in a supercell of 54 atoms whose images lie 9.9 Å apart. There, at one mean-value k-point, away from Γ, VASP relaxed nine defect structures with PBEsol, and then, with r²SCAN+rVV10, the best at each charge that the defect held. A relaxation stops, often at its first step in the second functional, once it is predicted to gain under 4 meV more in the first or 8 meV in the second, and that gain is counted. One that runs out of steps may have up to 50 meV left. The size correction (after Kumagai and Oba) uses a static permittivity of 6.4 to 14.6 by axis.", "The remaining notes are on the crystal's structure and ground state.", "The gap in r²SCAN+rVV10 is typically 20 to 30% too narrow, by our tests."], "values": {"host_band_gap_eV": 1.52, "stable_charges": [0, -1], "transition_levels": [{"charges": "0/-1", "above_valence_band_eV": 1.2, "below_conduction_band_eV": 0.32}], "capture_of_a_carrier": {"charge_before": -1, "captures": "hole", "zero_phonon_line_eV": 1.2, "relaxation_energy_eV": 0.13, "mean_phonon_energy_meV": 17, "huang_rhys_factor": 7.2, "classical_barrier_to_nonradiative_capture_eV": 2.31, "emission_peak_if_radiative_eV": 1.08, "emission_width_at_300_K_eV": 0.19}}, "structure": {"cell": {"a": 3.3, "c": 13.149}, "sites": [["W", "2c", "1/3", "2/3", 0.25], ["Se", "4f", "1/3", "2/3", 0.6233]], "relaxed_in": "r²SCAN+rVV10", "starting_structure": "a measured one from the Crystallography Open Database"}, "ground_state": {"method": "r²SCAN+rVV10", "program": "our DFT code", "energy_above_hull_meV_per_atom": 0, "magnetic_order": "none"}, "notes_on_the_results": {"notes": ["VASP then relaxed the perfect cell and three of the defect's structures in HSE06, on the same lattice but without dispersion forces. The perfect cell's atoms moved by up to 0.02 Å, which gained 0.13 eV, and the defect's structures were given the same moves beforehand. The valence-band top is the perfect cell's highest level, moved by r²SCAN's step from its k-point to the true top. The gap of 1.52 eV is HSE06's by our DFT code on r²SCAN's structure, plus the 0.02 eV by which relaxing widened it at the cell's k-point. These values leave out spin–orbit coupling, which narrows the ground state's gap by 0.08 eV.", "With r²SCAN+rVV10, VASP also relaxed the states that are stable or nearly so in a larger supercell, of 114 atoms whose images lie 14.4 Å apart, and corrected them likewise. That changed their energies by −0.11 eV at 0, −0.16 eV at −1 and −0.22 eV at −2. HSE06 wasn't run in that cell, and its energies at those charges are given the same changes.", "As the Fermi level rises through the gap, the defect's charge goes from 0 to −1. (0/−1) lies 1.20 eV above the valence-band top and 0.32 eV below the conduction-band bottom. No positive state was found to be stable in the gap.", "Counting from the valence-band top, the study from r²SCAN+rVV10's energies, in HSE06's gap of 1.50 eV on r²SCAN's structure, has (0/−1) at 1.16 eV.", "At a charge of 0, its 3 nearest W (at first 2.52 Å away) move about 0.05 Å inwards. At a charge of −1, with one unpaired electron and 56% of the atoms' spin on one W, its 3 nearest W (at first 2.52 Å away) move about 0.05 Å inwards.", "The defect's own relaxation in HSE06 gained 0.00 eV at 0, 0.01 eV at −1 and 0.02 eV at −2.", "At a charge of −1 the defect can capture a hole from the valence-band top, which frees 1.20 eV. The atoms then move, by 2.4 amu^½ Å in mass-weighted distance, and give 0.13 eV to phonons, so the emission peaks at 1.08 eV. By the forces that set off that motion, the phonons' mean energy is 17 meV, and so the Huang–Rhys factor is 7.2. That makes the band 0.11 eV wide at half its height in the cold, and 0.19 eV at 300 K. The two states' parabolas cross 2.3 eV up, which is the classical barrier to capture without light. Any error in HSE06's gap passes into these energies. Stiff modes rule the phonons' mean energy, so the Huang–Rhys factor is a lower bound. In our one test, HSE06 put the emission of C in GaN 0.6 eV too low."]}, "run_times": {"this_property": ["Our DFT code, r²SCAN single point, 2 runs (6 atoms): 4 s (363 k-points) and 6 s (98 k-points) on 4 vCPUs.", "Our DFT code, r²SCAN single point with band energies, 3 runs (6 atoms): from 4 s (98 k-points, bands at 27 k-points) to 15 s (243 k-points, bands at 4 k-points) on 4 vCPUs, summing to 28 s.", "Our DFT code, HSE06 single point with band energies (6 atoms, 128 k-points, bands at 3 k-points): 21 s on 16 vCPUs (AMD EPYC).", "Our DFT code, r²SCAN DFPT Γ-point phonons, permittivity and Born charges with their ground state (6 atoms, 128 k-points, 128-point k-mesh for the density and further k-points of its own for the field's response): 44 s on 4 vCPUs (AMD EPYC 9R45).", "pydefect, finite-size charge corrections, 14 runs: 2 s each on 4 vCPUs (Intel Xeon), summing to 28 s.", "Its runs, timed or not, include those on the perfect crystal, and the semilocal search for the defect's structures."]}}